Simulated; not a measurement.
{"formula": "K2Si2O5", "space_group": "Cc", "property": "relaxed structure and ground state", "method": {"name": "vdW-DF2", "program": "VASP 6.6.1", "in_general": "The crystal is relaxed with density functional theory in VASP, a plane-wave PAW code, using vdW-DF2, a nonlocal van der Waals functional, with spin. DFT starts from a learned potential's guess (PET-MAD or PET-OMat) where that lies near the starting structure, and from the starting structure too where the guess goes far. A few collinear magnetic orders are tried wherever a moment survives, and the relaxation keeps the starting symmetry unless such an order lowers it. All this is at 0 K, for perfectly ordered crystals, without zero-point energy, spin–orbit coupling or a Hubbard U. VASP gives the energies, forces and stresses, and our own optimiser moves the atoms and the cell, with the stress corrected for the finite cutoff."}, "values": {"volume_Å3_per_atom": 15.94, "density_g_per_cm3": 2.48, "formation_energy_eV_per_atom": -2.712, "band_gap_eV": 4.08, "least_direct_gap_eV": 4.08, "magnetic_order": "none"}, "structure": {"cell": {"a": 16.595, "b": 11.433, "c": 10.086, "beta": 115.9}, "sites": [["K", "4a", 0, 0.014, 0], ["K", "4a", 0.0187, 0.2383, 0.7638], ["K", "4a", 0.0566, 0.4788, 0.9489], ["K", "4a", 0.1576, 0.2256, 0.6045], ["K", "4a", 0.3058, 0.2331, 0.0016], ["K", "4a", 0.3602, 0.2425, 0.4119], ["Si", "4a", 0.1034, 0.2697, 0.2172], ["Si", "4a", 0.1973, 0.0249, 0.3564], ["Si", "4a", 0.2179, 0.4856, 0.8062], ["Si", "4a", 0.3253, 0.0187, 0.7017], ["Si", "4a", 0.3398, 0.4817, 0.6468], ["Si", "4a", 0.4438, 0.2518, 0.8043], ["O", "4a", 0.0403, 0.2974, 0.307], ["O", "4a", 0.045, 0.2415, 0.0481], ["O", "4a", 0.115, 0.0575, 0.766], ["O", "4a", 0.1574, 0.3842, 0.8231], ["O", "4a", 0.1649, 0.3895, 0.2392], ["O", "4a", 0.1791, 0.1692, 0.3214], ["O", "4a", 0.233, 0.0147, 0.5399], ["O", "4a", 0.254, 0.4389, 0.6822], ["O", "4a", 0.2876, 0.0116, 0.8313], ["O", "4a", 0.3062, 0.4789, 0.4636], ["O", "4a", 0.3625, 0.1562, 0.7076], ["O", "4a", 0.3791, 0.3963, 0.2214], ["O", "4a", 0.3964, 0.0821, 0.2275], ["O", "4a", 0.415, 0.3722, 0.6995], ["O", "4a", 0.4595, 0.2722, 0.9695]], "relaxed_in": "vdW-DF2", "starting_structure": "a measured one from the Crystallography Open Database", "before_relaxation": {"space_group": "Cc", "cell": {"a": 16.322, "b": 11.243, "c": 9.919, "beta": 115.97}, "sites": [["K", "4a", 0, 0.0149, 0], ["K", "4a", 0.0161, 0.2396, 0.7638], ["K", "4a", 0.0547, 0.4792, 0.95], ["K", "4a", 0.1553, 0.2254, 0.6055], ["K", "4a", 0.3037, 0.2333, 0.0013], ["K", "4a", 0.3578, 0.2432, 0.4129], ["Si", "4a", 0.1009, 0.27, 0.2184], ["Si", "4a", 0.1951, 0.0246, 0.3571], ["Si", "4a", 0.2157, 0.486, 0.8062], ["Si", "4a", 0.3231, 0.0186, 0.7031], ["Si", "4a", 0.3374, 0.4822, 0.6475], ["Si", "4a", 0.4413, 0.2522, 0.8048], ["O", "4a", 0.0373, 0.2969, 0.3052], ["O", "4a", 0.0428, 0.2431, 0.0485], ["O", "4a", 0.1147, 0.0592, 0.7687], ["O", "4a", 0.1551, 0.384, 0.8209], ["O", "4a", 0.1637, 0.3885, 0.2445], ["O", "4a", 0.1739, 0.1672, 0.3204], ["O", "4a", 0.2318, 0.0157, 0.5409], ["O", "4a", 0.2513, 0.4411, 0.6821], ["O", "4a", 0.2847, 0.0087, 0.8315], ["O", "4a", 0.3049, 0.4824, 0.4651], ["O", "4a", 0.3608, 0.1557, 0.713], ["O", "4a", 0.3781, 0.3965, 0.2247], ["O", "4a", 0.3949, 0.0816, 0.2278], ["O", "4a", 0.411, 0.3718, 0.6987], ["O", "4a", 0.4587, 0.2742, 0.9705]]}}, "measured": ["Measured at 150 K: a = 16.322 Å, b = 11.243 Å, c = 9.919 Å and β = 115.97° (Acta Crystallographica B, 1998; COD 2003026). The relaxed volume is 5.2% larger. In the measured cell, the relaxed fractional coordinates put every atom within 0.06 Å of its measured place."], "notes_on_the_results": {"notes": ["Relaxed K₂Si₂O₅: space group Cc, 54 atoms in the primitive cell, 15.94 Å³ per atom, 2.48 g/cm³", "Neighbours: K1 and K5 have 7 O at 2.65 to 3.32 Å [more O from 3.59 Å]. K2 has 6 O at 2.61 to 2.80 Å [KO₆ octahedron, angles 83 to 101°]. K3 has 6 O at 2.71 to 3.23 Å and 1 K at 3.23 Å [3 more O at 3.65 to 3.74 Å]. K4 has 8 O at 2.80 to 3.19 Å [1 more O at 3.40 Å]. K6 has 9 O at 2.72 to 3.38 Å [2 more O at 3.82 to 3.91 Å]. Si1, Si2, Si3, Si4, Si5 and Si6 have 4 O at 1.58 to 1.69 Å [SiO₄ tetrahedron, angles 100 to 118°]. O1, O6, O7, O9 and O11 have 2 Si at 1.68 to 1.69 Å (137 to 145° apart) and 2 K at 2.86 to 3.19 Å. O2, O4, O12, O13 and O15 have 1 Si at 1.58 to 1.59 Å and 4 K at 2.66 to 2.96 Å. O3 has 1 Si at 1.58 Å and 3 K (1 at 2.61, 1 at 2.65 and 1 at 2.80 Å). O5 has 2 Si at 1.66 Å (161° apart) and 2 K at 2.87 and 3.38 Å. O8 has 2 Si at 1.68 and 1.69 Å (132° apart) and 2 K at 2.83 and 3.23 Å. O10 and O14 have 2 Si at 1.67 to 1.68 Å (140 to 141° apart) and 3 K at 2.96 to 3.32 Å. The shortest Si–Si distance is 3.09 Å and K–Si 3.41 Å.", "Formation energy: −2.712 eV per atom, from bcc K (space group Im-3m), Si (space group Fd-3m) and O₂ molecules.", "Magnetism: no moments survive from a start with parallel spins.", "Band gap (vdW-DF2): 4.08 eV, direct, at Γ."]}, "run_times": {"this_calculation": ["The learned potential PET-MAD, first guess at the structure, which DFT may not use (54 atoms): 21 s on 4 vCPUs (AMD EPYC).", "VASP, vdW-DF2 single point, 2 runs (54 atoms): 5.3 min (9 k-points, spin-polarised, light settings) and 5.8 min (24 k-points) on 32 vCPUs.", "The learned potential PET-OMat, finite-difference Hessian to precondition DFT's relaxation (54 atoms): 26 s on 4 vCPUs (AMD EPYC).", "VASP, vdW-DF2 relaxation (54 atoms, 9 k-points, 6 steps): 16 min on 32 vCPUs (AMD EPYC).", "VASP, vdW-DF2 single point with band energies (54 atoms, 12 k-points, bands at 52 k-points): 15 min on 32 vCPUs (AMD EPYC).", "Together these used 23 vCPU-hours."]}}